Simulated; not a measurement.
{"series": "K through openings in monolayer 1T-SnS₂", "what_changes": "the opening", "about": "These values are gathered from the members' own records, and the series may have further members that aren't given here. A pair of members is compared in the methods that have both. The methods disagree on it if two put it in opposite orders, each by more than any stated margin, and it's otherwise too close to tell if one is within that margin. Signs are counted likewise. A percentage is null where the mean size is within the margin. Agreement between methods doesn't show that they're right.", "quantities": [{"quantity": "the barrier for one neutral atom to pass through, from where it lands on the upper face (0 where it falls into the opening; a low one can hide a deep trap, as it leaves out the energy to get away), in eV", "methods_and_checks": ["Plane-wave PAW DFT in our DFT code, on a neutral, free-standing sheet. r²SCAN+rVV10 (in TaS₂ and NbS₂, rev-vdW-DF2) relaxed the minima and paths, which the learned potential PET-MAD-S 1.6 proposed, and the other functionals are single points at its structures. The barriers are unchecked, as we found no measured one for a metal's passage through a known opening. Against related measurements, mostly on supported sheets or bulk crystals, r²SCAN+rVV10 missed two of our marks. Taking a top under the free atom's energy plus 0.3 eV as passable, it gave 4 of 5 reported outcomes (3 of them inferred with DFT's help), but not the only one that was blocked, Au at bilayer silica. For K on graphene it gave a binding 46% (0.46 eV) stronger, and a height just over 7% lower, than those on graphite, against marks of 25% and 7%. It met our marks on 6 bond lengths in graphene's holes (1.2% off on average; 4 are EXAFS fits of N-doped carbon powders) and on adatoms' sites and magnetism (5 of 6 right, but not Co's site). The search can miss a lower path or minimum. A second one, with other random starts and twice the effort, moved 5 of 58 random cases' barriers by over 0.1 eV: one down by 0.4 eV (53%), and four up by 8 to 14%. Another learned potential led DFT to a barrier over 0.1 eV lower in 2 of 27 (by 4 to 5%), and to such a deeper minimum in 1 of 28 (by 7% of its binding). Cells about twice as large moved 10 barriers by 0.05 eV on average (1.5% of their mean, but 45% of the smallest), and their binding energies by up to 7%, though the cases that depend most on the k-mesh weren't among them. In 4 cases VASP, on the same structures, differed by up to 0.02 eV in the barrier (at most 8%) and up to 0.13 eV in the binding energy (29% of that one)."], "members": [{"member": "no defect", "note": "The finer k-mesh moved r²SCAN+rVV10's barrier from 4.88 to 5.22 eV, so it probably depends on the cell's size too. On that mesh the guest leaves a band partly filled, which at this coverage costs an energy that a lone atom wouldn't pay.", "r²SCAN+rVV10": 5.22, "HSE06+rVV10": 5.17, "rev-vdW-DF2": 4.5, "RPBE": 4.13}, {"member": "one S vacancy in the upper face", "r²SCAN+rVV10": 2.21, "HSE06+rVV10": 2.17, "rev-vdW-DF2": 2.06, "RPBE": 2.12}, {"member": "two S vacancies, one in each face and as close as they can be", "note": "The highest hop stays outside the sheet, on one face, so the crossing itself is easier than the barrier.", "r²SCAN+rVV10": 1.48, "HSE06+rVV10": 1.56, "rev-vdW-DF2": 1.32, "RPBE": 1.12}], "agreement": {"margin": 0.1, "all methods": {"on_each_member's_sign": {"agree": 3, "disagree": 0}, "on_each_pair's_order": {"agree": 3, "disagree": 0}}, "HSE06+rVV10 against r²SCAN+rVV10": {"on_each_member's_sign": {"agree": 3, "disagree": 0}, "on_each_pair's_order": {"agree": 3, "disagree": 0}, "mean_difference": -0.00333, "mean_absolute_difference_as_percent_of_the_mean_size": 1.9, "mean_absolute_difference_in_changes_between_members_as_percent_of_their_mean_size": 3.5}, "rev-vdW-DF2 against r²SCAN+rVV10": {"on_each_member's_sign": {"agree": 3, "disagree": 0}, "on_each_pair's_order": {"agree": 3, "disagree": 0}, "mean_difference": -0.343, "mean_absolute_difference_as_percent_of_the_mean_size": 11.6, "mean_absolute_difference_in_changes_between_members_as_percent_of_their_mean_size": 15.2}, "RPBE against r²SCAN+rVV10": {"on_each_member's_sign": {"agree": 3, "disagree": 0}, "on_each_pair's_order": {"agree": 3, "disagree": 0}, "mean_difference": -0.513, "mean_absolute_difference_as_percent_of_the_mean_size": 17.3, "mean_absolute_difference_in_changes_between_members_as_percent_of_their_mean_size": 26.7}}}, {"quantity": "the atom's binding energy in the deepest minimum that was found at the opening with the sheet's atoms in their places, from the free atom (positive where it binds), in eV", "methods_and_checks": ["Plane-wave PAW DFT in our DFT code, on a neutral, free-standing sheet. r²SCAN+rVV10 (in TaS₂ and NbS₂, rev-vdW-DF2) relaxed the minima and paths, which the learned potential PET-MAD-S 1.6 proposed, and the other functionals are single points at its structures. The barriers are unchecked, as we found no measured one for a metal's passage through a known opening. Against related measurements, mostly on supported sheets or bulk crystals, r²SCAN+rVV10 missed two of our marks. Taking a top under the free atom's energy plus 0.3 eV as passable, it gave 4 of 5 reported outcomes (3 of them inferred with DFT's help), but not the only one that was blocked, Au at bilayer silica. For K on graphene it gave a binding 46% (0.46 eV) stronger, and a height just over 7% lower, than those on graphite, against marks of 25% and 7%. It met our marks on 6 bond lengths in graphene's holes (1.2% off on average; 4 are EXAFS fits of N-doped carbon powders) and on adatoms' sites and magnetism (5 of 6 right, but not Co's site). The search can miss a lower path or minimum. A second one, with other random starts and twice the effort, moved 5 of 58 random cases' barriers by over 0.1 eV: one down by 0.4 eV (53%), and four up by 8 to 14%. Another learned potential led DFT to a barrier over 0.1 eV lower in 2 of 27 (by 4 to 5%), and to such a deeper minimum in 1 of 28 (by 7% of its binding). Cells about twice as large moved 10 barriers by 0.05 eV on average (1.5% of their mean, but 45% of the smallest), and their binding energies by up to 7%, though the cases that depend most on the k-mesh weren't among them. In 4 cases VASP, on the same structures, differed by up to 0.02 eV in the barrier (at most 8%) and up to 0.13 eV in the binding energy (29% of that one)."], "members": [{"member": "no defect", "note": "The finer k-mesh moved r²SCAN+rVV10's barrier from 4.88 to 5.22 eV, so it probably depends on the cell's size too. On that mesh the guest leaves a band partly filled, which at this coverage costs an energy that a lone atom wouldn't pay.", "r²SCAN+rVV10": 2.75, "HSE06+rVV10": 2.58, "rev-vdW-DF2": 2.65, "RPBE": 2.26}, {"member": "one S vacancy in the upper face", "r²SCAN+rVV10": 3.11, "HSE06+rVV10": 2.98, "rev-vdW-DF2": 2.92, "RPBE": 2.54}, {"member": "two S vacancies, one in each face and as close as they can be", "r²SCAN+rVV10": 2.82, "HSE06+rVV10": 2.68, "rev-vdW-DF2": 2.6, "RPBE": 2.24}], "agreement": {"margin": 0.1, "all methods": {"on_each_member's_sign": {"agree": 3, "disagree": 0}, "on_each_pair's_order": {"agree": 2, "disagree": 0, "too_close_to_tell": 1}}, "HSE06+rVV10 against r²SCAN+rVV10": {"on_each_member's_sign": {"agree": 3, "disagree": 0}, "on_each_pair's_order": {"agree": 2, "disagree": 0, "too_close_to_tell": 1}, "mean_difference": -0.147, "mean_absolute_difference_as_percent_of_the_mean_size": 5.1, "mean_absolute_difference_in_changes_between_members_as_percent_of_their_mean_size": 11.1}, "rev-vdW-DF2 against r²SCAN+rVV10": {"on_each_member's_sign": {"agree": 3, "disagree": 0}, "on_each_pair's_order": {"agree": 2, "disagree": 0, "too_close_to_tell": 1}, "mean_difference": -0.17, "mean_absolute_difference_as_percent_of_the_mean_size": 5.9, "mean_absolute_difference_in_changes_between_members_as_percent_of_their_mean_size": 33.3}, "RPBE against r²SCAN+rVV10": {"on_each_member's_sign": {"agree": 3, "disagree": 0}, "on_each_pair's_order": {"agree": 2, "disagree": 0, "too_close_to_tell": 1}, "mean_difference": -0.547, "mean_absolute_difference_as_percent_of_the_mean_size": 18.9, "mean_absolute_difference_in_changes_between_members_as_percent_of_their_mean_size": 25.0}}}]}